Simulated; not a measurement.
{"formula": "Ba2MgGe2O7", "space_group": "P-42_1m", "property": "orbital make-up of the electronic states", "method": {"name": "r²SCAN, with Löwdin's projections of the states", "program": "our DFT code", "known_error": "In our tests on 61 crystals, our DFT code and VASP agreed within 0.05 eV on a centre and 1 point on a share nine times in ten, but another choice of orbitals often changes a share by 10 to 60% of itself, and typically moves a centre by 0.1 eV, or by 0.3 for an early metal's d and 0.7 for a metal's p."}, "notes": ["Our DFT code projects the states on free atoms' orbitals, made orthogonal by Löwdin's method, and our own script averages over energy, so counts and shares are approximate.", "A shell's centre is the mean energy of the middle 80% of its filled states, over all its element's atoms, and its marks are the means around their 10% and 90% points. Its count includes its share of the bonds, so a formally empty shell has one too.", "What a shell has below the lowest energy that is counted, as in the 2s bands of N, O and F, is left out, so its count can be short.", "Energies are from the valence-band top, and states are counted down to −12 eV, or −17 for Ba 5p and Ge 4s. A shell may have gaps between its marks, so its centre is a mean and needn't be a level. Weight in a distant band can pull a mark far out, and the centre too.", "The shares of the highest filled and the lowest empty state are means over any states that are degenerate with them. Those within 0.3 eV can differ, since a flatter band nearby can outweigh that state.", "The empty d shell of Ba is projected on for the shares, and not for the counts.", "The d shell of Ba is wide enough to take in part of the neighbours' states, so its weight in the filled states can be too high.", "These states are calculated without spin–orbit coupling, which would split Ba 5p.", "The remaining notes are on the crystal's structure and ground state.", "The gap in r²SCAN is typically 20 to 30% too narrow, by our tests."], "caution": "Some of these results are doubtful; see the notes after them.", "values": {"filled_shells": {"Ba 5p": {"electrons_per_atom": 5.9, "centre_eV": -9.78, "lower_mark_eV": -10.0, "upper_mark_eV": -8.9}, "Ge 4s": {"electrons_per_atom": 0.5, "centre_eV": -6.09, "lower_mark_eV": -7.3, "upper_mark_eV": -4.7}, "Ge 4p": {"electrons_per_atom": 1.0, "centre_eV": -3.09, "lower_mark_eV": -4.8, "upper_mark_eV": -1.8}, "O 2p": {"electrons_per_atom": 5.2, "centre_eV": -1.42, "lower_mark_eV": -4.4, "upper_mark_eV": -0.2}}, "shares_within_0.3_eV_of_the_valence_band_top_percent": {"O 2p": 95, "Ba 5d": 2, "the rest": 3}, "shares_within_0.3_eV_of_the_conduction_band_bottom_percent": {"Ge 4s": 11, "O 2p": 11, "Ba 5d": 3, "the rest": 75}, "shares_of_the_highest_filled_state_percent": {"O 2p": 96, "the rest": 3}, "shares_of_the_lowest_empty_state_percent": {"Ge 4s": 11, "O 2p": 8, "Ba 5d": 2, "the rest": 79}}, "structure": {"cell": {"a": 8.388, "c": 5.562}, "sites": [["Ba", "4e", 0.1651, 0.6651, 0.4911], ["Mg", "2a", 0, 0, 0], ["Ge", "4e", 0.3589, 0.8589, 0.0421], ["O", "2c", 0, 0.5, 0.8394], ["O", "4e", 0.3612, 0.8612, 0.7315], ["O", "8f", 0.0792, 0.1829, 0.8142]], "relaxed_in": "r²SCAN", "starting_structure": "a calculated one from the Materials Project"}, "ground_state": {"method": "r²SCAN", "program": "our DFT code", "energy_above_hull_meV_per_atom": 0, "magnetic_order": "none"}, "notes_on_the_results": {"notes": ["The highest energy at which Ba 5p holds most of the states is −9.52 eV, and the next band begins 2.40 eV above that.", "The rest of the states lies in shells that aren't named, such as most elements' outer s, or in no orbital, as between the atoms. At the conduction-band bottom it is so large that the named shells are a poor description. Most metals' empty p shells aren't projected on, so their neighbours' counts and shares take in part of that weight."]}, "run_times": {"this_property": ["Our DFT code, r²SCAN single point with density of states, 2 runs (24 atoms, 45 k-points, 490-point k-mesh for the density of states): 52 to 53 s each on 16 vCPUs (AMD EPYC).", "Of these, the runs added for the analysis of the shells (methods run: r²SCAN) used 14 vCPU-minutes.", "Of these, the runs added for the analysis of the band edges (methods run: r²SCAN) used 14 vCPU-minutes.", "A calculation may also rest on runs that weren't added for it."]}}